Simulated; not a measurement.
{"formula": "Mg2InNbN4", "space_group": "Pmn2_1", "property": "orbital make-up of the electronic states", "method": {"name": "r²SCAN, with Löwdin's projections of the states", "program": "our DFT code", "known_error": "In our tests on 61 crystals, our DFT code and VASP agreed within 0.05 eV on a centre and 1 point on a share nine times in ten, but another choice of orbitals often changes a share by 10 to 60% of itself, and typically moves a centre by 0.1 eV, or by 0.3 for an early metal's d and 0.7 for a metal's p."}, "notes": ["Our DFT code projects the states on free atoms' orbitals, made orthogonal by Löwdin's method, and our own script averages over energy, so counts and shares are approximate.", "A shell's centre is the mean energy of the middle 80% of its filled states, over all its element's atoms, and its marks are the means around their 10% and 90% points. Its count includes its share of the bonds, so a formally empty shell has one too.", "Energies are from the valence-band top, and states are counted down to −12 eV, or −17 for In 5s. A shell may have gaps between its marks, so its centre is a mean and needn't be a level. Weight in a distant band can pull a mark far out, and the centre too.", "The shares of the highest filled and the lowest empty state are means over any states that are degenerate with them. Those within 0.3 eV can differ, since a flatter band nearby can outweigh that state.", "These states are calculated without spin–orbit coupling, which would split In 5p.", "The remaining notes are on the crystal's structure and ground state.", "The gap in r²SCAN is typically 20 to 30% too narrow, by our tests."], "caution": "Some of these results are doubtful; see the notes after them.", "values": {"filled_shells": {"In 5s": {"electrons_per_atom": 0.8, "centre_eV": -6.06, "lower_mark_eV": -13.3, "upper_mark_eV": -2.4}, "In 5p": {"electrons_per_atom": 1.2, "centre_eV": -3.56, "lower_mark_eV": -11.8, "upper_mark_eV": -0.9}, "Nb 4d": {"electrons_per_atom": 3.2, "centre_eV": -2.72, "lower_mark_eV": -6.9, "upper_mark_eV": -1.1}, "N 2p": {"electrons_per_atom": 4.4, "centre_eV": -1.58, "lower_mark_eV": -3.7, "upper_mark_eV": -0.3}}, "shares_within_0.3_eV_of_the_valence_band_top_percent": {"N 2p": 93, "Nb 4d": 1, "In 5p": 1, "the rest": 5}, "shares_within_0.3_eV_of_the_conduction_band_bottom_percent": {"In 5s": 19, "Nb 4d": 16, "N 2p": 13, "In 5p": 4, "the rest": 48}, "shares_of_the_highest_filled_state_percent": {"N 2p": 96, "the rest": 3}, "shares_of_the_lowest_empty_state_percent": {"In 5s": 18, "N 2p": 16, "Nb 4d": 5, "In 5p": 1, "the rest": 60}}, "structure": {"cell": {"a": 6.859, "b": 5.931, "c": 5.389}, "sites": [["Mg", "4b", 0.2488, 0.1661, 0], ["In", "2a", 0, 0.3347, 0.4992], ["Nb", "2a", 0, 0.6707, 0.9949], ["N", "2a", 0, 0.3538, 0.0951], ["N", "2a", 0, 0.6785, 0.6355], ["N", "4b", 0.2335, 0.8289, 0.1095]], "relaxed_in": "r²SCAN", "starting_structure": "a calculated one from the Alexandria database"}, "ground_state": {"method": "r²SCAN", "program": "our DFT code", "energy_above_hull_meV_per_atom": 34, "magnetic_order": "none"}, "notes_on_the_results": {"notes": ["What a shell has below the lowest energy that is counted, as in the 2s bands of N, O and F, is left out, so its count can be short. That limit may run through a band here, so the marks and centres of In 5p may depend on it.", "The rest of the states lies in shells that aren't named, such as most elements' outer s, or in no orbital, as between the atoms. At the conduction-band bottom it is so large that the named shells are a poor description. Most metals' empty p shells aren't projected on, so their neighbours' counts and shares take in part of that weight."]}, "run_times": {"this_property": ["Our DFT code, r²SCAN single point with density of states (16 atoms, 100 k-points, 880-point k-mesh for the density of states): 44 s on 16 vCPUs (AMD EPYC)."]}}